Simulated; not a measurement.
{"formula": "Sr3ScCrO6", "space_group": "R-3c", "property": "refractive index and optical absorption", "method": {"name": "r²SCAN+U by independent particles, moved to HSE06's gap, without excitons, local fields, phonons or spin–orbit coupling", "program": "dft", "known_error": "We have no test on magnets, and in our tests on 54 other crystals with direct gaps over 1.2 eV, it missed the refractive index measured below the gap by 3% on average."}, "notes": ["In a magnet one shift for all transitions is crude, and those within an ion's own shell, which colour many such crystals, are missing.", "The onsets share the error of HSE06's gap. In our tests on 44 magnetic insulators of 3d metals, HSE06 missed the measured gap, mostly an edge of absorption, by 0.7 eV on average, and was usually too wide.", "Coordinates of k are in the reciprocal axes of the conventional cell.", "The remaining notes are on the crystal's structure and ground state.", "In our tests on oxides, the gap in r²SCAN with a U missed measured ones by 0.5 eV on average, and was about as often too wide as too narrow.", "r²SCAN+U can choose the wrong magnetic order, or give one to a crystal that really has none."], "values": {"refractive_index_at_long_wavelengths": 1.95, "electronic_permittivity": 3.8, "refractive_index_at_589_nm": 1.99, "refractive_index_at_589_nm_by_polarisation": {"across c": 1.94, "along c": 2.07}, "birefringence_at_long_wavelengths": 0.108, "birefringence_at_589_nm": 0.123, "abbe_number": 37, "onset_of_direct_absorption_at_1_per_μm_eV": 4.66, "onset_above_band_gap_eV": 0.01, "onset_of_direct_absorption_at_10_per_μm_eV": 4.73, "direct_absorption_at_589_nm_per_μm": 0, "efficiency_of_an_ideal_solar_cell_0.5_μm_thick_by_direct_absorption_percent": 0.0}, "structure": {"cell": {"a": 9.695, "c": 10.925}, "sites": [["Sr", "18e", 0.366, 0, 0.25], ["Sc", "6a", 0, 0, 0.25], ["Cr", "6b", 0, 0, 0], ["O", "36f", 0.0195, 0.1699, 0.3846]], "relaxed_in": "r²SCAN+U (U = 1 eV on Cr)", "starting_structure": "a calculated one from the Materials Cloud three-dimensional crystals database, as copied in the data set Massive Atomic Diversity"}, "ground_state": {"method": "r²SCAN+U", "program": "dft", "energy_above_hull_meV_per_atom": 0, "magnetic_order": "antiferromagnetic"}, "notes_on_the_results": {"notes": ["Every transition is moved up by 1.30 eV, which makes the least direct gap 4.66 eV, as in HSE06. That is also its band gap, to within 0.02 eV.", "The transition across r²SCAN+U's least direct gap, at the zone-boundary point k = (0.5, 0, 0.5), is weak: its Kane energy 2|p|²/m is 0.34 eV, as a mean over polarisations (0.06 across c and 0.92 along c). That is summed over the 2 transitions within about 0.03 eV of the lowest. The first transition at that point whose mean Kane energy is 1 eV or more lies 2.08 eV higher. But absorption is strong just above that gap, so the transition across the least direct gap doesn't describe the edge.", "The polarisations' onsets lie close together: their spread, from where one reaches 1 per μm to where all do, is 0.04 eV.", "Up to 12 eV, the mean ε₂, smoothed, has peaks of 0.98 at 4.8 eV, 0.50 at 5.5 eV and 5.9 at 10.0 eV."]}, "run_times": {"this_property": ["HSE06 single point with band energies (22 atoms, 3×3×3 k-mesh, bands at 2 k-points, spin-polarised): 1.9 min on 16 vCPUs (AMD EPYC).", "r²SCAN+U single point with independent-particle optics, 2 runs (22 atoms, 128 k-points, spin-polarised): 32 s (1 k-point for the optics, 85 empty bands) and 18 min (115 empty bands) on 16 vCPUs (AMD EPYC).", "Together these used 5.5 vCPU-hours."]}}